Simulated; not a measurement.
{"formula": "TaNiPt6", "space_group": "Fmmm", "property": "Bader charges", "method": {"name": "r²SCAN, with Bader's analysis of the density", "program": "our DFT code", "known_error": "In our tests on over 100 crystals, our DFT code's and VASP's mean charges of an element differed by 0.01 e in the median, and by about 0.3 e at most, in perchlorates, where our DFT code's match a calculation with all the electrons."}, "notes": ["Sites are numbered by element in the order of the structure's list, and are given only where an element's atoms differ by 0.05 e or more.", "A Bader charge is not an oxidation state: in a salt it's usually smaller, and in an alloy it also counts how the atoms share the space.", "Our own script averages the atoms' charges, and gives any maximum of the density on a bond between two like atoms of a non-metal or metalloid to those atoms.", "Electrons between the atoms, as in an electride, count as an atom's unless the density has a maximum there.", "The values leave out spin–orbit coupling.", "The remaining notes are on the crystal's structure and ground state.", "r²SCAN can give a metal moments that are too large, or that the real one lacks, and can choose the wrong order."], "structure": {"cell": {"a": 5.525, "b": 7.78, "c": 11.148}, "sites": [["Ta", "4a", 0, 0, 0], ["Ni", "4b", 0, 0, 0.5], ["Pt", "8i", 0, 0, 0.2498], ["Pt", "16j", 0.25, 0.25, 0.1213]], "relaxed_in": "r²SCAN", "starting_structure": "a calculated one from the Alexandria database"}, "values": {"mean_charges_e": {"Ta": 1.82, "Ni": 0.31, "Pt": -0.35}, "charges_of_unlike_sites_e": {"Pt1": -0.23, "Pt2": -0.42}, "mean_basin_volumes_Å3": {"Ta": 11.7, "Ni": 10.7, "Pt": 16.2}}, "ground_state": {"method": "r²SCAN", "program": "our DFT code", "energy_above_hull_meV_per_atom": 65, "magnetic_order": "antiferromagnetic"}, "run_times": {"this_property": ["Our DFT code, r²SCAN single point with Bader charges (32 atoms, 256 k-points, spin-polarised): 6.8 min on 16 vCPUs (Intel Xeon)."]}}